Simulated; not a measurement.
{"formula": "MgO", "crystal": "MgO", "space_group": "Fm-3m", "property": "how much a point defect lowers the lattice thermal conductivity", "of": {"defect": "H on O's site", "site": "4b (0.5, 0.5, 0.5)", "charge": 1, "unpaired_electrons": 0, "guest's_distance_from_that_site_in_r²SCAN_Å": 0.0, "masses_amu": {"H": 1.0, "O": 16.0}, "1e20_per_cm3_as_percent_of_the_atoms": 0.092}, "series": ["Defects on O's site in MgO, at a charge of +1, as scatterers of heat", "H on O's site in MgO, at each charge, as a scatterer of heat", "H on O's site in different crystals, at a charge of +1, as a scatterer of heat"], "method": {"programs": "VASP 6.6.1 for the forces, phono3py 4.13 for three-phonon scattering and the Boltzmann equation, FourPhonon 1.3 for four-phonon scattering, and our own scripts for the sum over the three lowest branches, isotope scattering (by Tamura's formula), relaxations, force constants and T-matrix", "steps": ["The defect's spin and starting structure were taken from a separate search of ours in VASP, among several structures.", "It was relaxed in r²SCAN in supercells of 64 and 216 sites, and from r²SCAN's structure in HSE06 and in PBEsol in 64, each at that method's own lattice constants, in a uniform background charge. Since one k-point can distort a defect in the small supercell, r²SCAN relaxed it there with 4 symmetric ones, and the force that one alone then leaves was taken out of the other two methods' relaxations. Its distances and stretching constants are given for the large supercell in r²SCAN, and for the small one in the other two.", "In each of those, force constants were calculated for the guest and its first neighbours, and for any far-moved or spin-bearing atoms and their neighbours, by moves of ±0.02 Å, with symmetry used for equivalent atoms. In r²SCAN's small supercell that was done for the nearest 19 atoms, out to about the second neighbours, and every method takes the outer ones' part from there. HSE06 and PBEsol take the change from the small supercell to the large one from r²SCAN. Further out, to about 8 Å, the change in the force constants comes from the defect's strain and the pure crystal's third-order constants.", "Each phonon's rate of scattering is the T-matrix's, which holds to all orders for one defect in an endless crystal (after Mingo and others, 2010). It's averaged over the defect's orientations, multiplied by the concentration, and added to the phonon's other rates. A rate that is given for a frequency is a weighted mean over the phonons within about 12% of it, each scaled to it as the fourth power (or within about 20% and as the square, for the pure crystal's). So near a sharp resonance it can be far from the rate at that very frequency. Mass and bonds interfere, so their separate parts don't add up to the whole. A resonance here is a frequency at which one scattering channel's phase shift rises through an odd multiple of π/2, where that channel scatters as strongly as it can. It may be sharp or very broad, and is counted only if the shift goes on by at least 0.1π before it falls back. The shifts are found with the crystal's spectrum smoothed over about 0.2% of its highest frequency, so a resonance that needs a sharper feature of that spectrum, such as a flat band's edge, isn't counted. In 200 tests on coarser grids of frequencies and wavevectors, 96% gave the same result within 3%. In the others the lowest resonance moved by up to 60%, or was found on only one grid.", "The pure crystal was relaxed in each method, at 0 K and with no thermal expansion. HSE06's was relaxed in r²SCAN with the hybrid's change in the forces and stress added, as found in a supercell of 64 atoms.", "Its harmonic force constants come from moving each atom by ±0.02 Å, in r²SCAN in a supercell of 216 atoms. HSE06's and PBEsol's are those, plus the method's own difference from r²SCAN in 64 atoms. Each supercell has one k-point, away from Γ, and a cutoff of 420 eV. The dipoles' long-range part has VASP's Born charges in PBEsol, and the electronic permittivity in r²SCAN from our DFT code. It's multiplied by 1.01 in HSE06 and 0.92 in PBEsol, as fitted to their distant force constants.", "Its third- and fourth-order constants were fitted to the forces in small, randomly shaken supercells, in r²SCAN and in PBEsol. HSE06 has no fit of its own. It takes r²SCAN's, with the third order multiplied by 0.98, the ratio of the two methods' cubic forces in one shaken supercell.", "The conductivity is the lattice's alone, with three-phonon, four-phonon and natural isotope scattering, and is a mean over directions unless one is named. Relaxation times were summed over a mesh of 29,791 wavevectors, except in the three lowest branches, which our own script summed over 6,000 distinct ones that crowd towards Γ. There the three- and four-phonon rates are interpolated, with the three-phonon ones near Γ calculated on meshes two and four times as fine. For longer waves than were calculated, both are taken to fall as the square of the frequency. What the full solution of the Boltzmann equation adds to the relaxation times' result was taken from a mesh of 9,261 wavevectors, and the tunnelling between branches was added."], "known_error": "This method missed our pass mark against measurements at 300 K. For 11 impurities that give few free carriers, r²SCAN's added thermal resistivity is typically off by a factor of 1.6, either way, where the mark was 1.5. The worst three are off by 2.5 to 3, and the conductivity itself typically by 22%. Of 21 pairs of their samples that differ clearly, 15 are in the right order. A twelfth impurity gave no result. No oxide is in that check. It's much worse for dopants that give free carriers. For five in Si, 3C-SiC and GaN, the measured added resistivity is typically four times r²SCAN's, and can be far more, probably because the carriers' own scattering is left out. So these values aren't those of a crystal with that many free carriers. The change in the force constants is cut off beyond the nearest atoms, in every method alike. Against r²SCAN's own forces for a frozen sound wave, on ten dopants, that put the bonds' part of the scattering off by about 10% in the middle of the acoustic band, and by a typical factor of 1.5 (2.7 at worst) at the lowest frequencies tested, either way. Against published calculations of 12 defects, r²SCAN's added resistivity is within 40% for nine. For three shallow dopants it's about two to four times smaller than theirs, which we haven't explained."}, "results": {"r²SCAN": {"mean_conductivity_at_300_K_without_free_carriers_W_per_m_K": {"pure": 50.4, "1e17 per cm³": 50.4, "1e18 per cm³": 50.3, "1e19 per cm³": 49.7, "1e20 per cm³": 45.3, "1e21 per cm³": 28.7}, "defects_per_cm3_that_lower_it_by": {"a tenth": 9.8e+19, "half": "over 1e21"}, "with_1e20_defects_per_cm3": {"fall_at_300_K_percent": 10, "added_thermal_resistivity_at_300_K_m_K_per_kW": 2.2, "conductivity_at_300_K_with_part_of_the_scattering_W_per_m_K": {"the change of mass alone": 49.7, "the change of the bonds alone": 44.9}, "other_conductivities_W_per_m_K": {"at 200 K": {"pure": 81.8, "with_defects": 70.0}, "at 400 K": {"pure": 36.0, "with_defects": 33.4}, "at 600 K": {"pure": 22.3, "with_defects": 21.3}, "with boundaries that limit free paths to 20 nm, at 300 K": {"pure": 19.7, "with_defects": 18.1}, "with boundaries that limit free paths to 100 nm, at 300 K": {"pure": 32.9, "with_defects": 29.4}, "with boundaries that limit free paths to 1000 nm, at 300 K": {"pure": 44.2, "with_defects": 39.4}}, "below_which_half_of_the_heat_is_carried_by_relaxation_times_at_300_K": {"frequency_THz": {"pure": 6.9}, "free_path_nm": {"pure": 33}}, "mean_scattering_rates_of_phonons_at_300_K_per_ns": {"2 THz": {"by_the_defects": 0.37, "by_their_mass_alone": 0.029, "by_their_bonds_alone": 0.33, "in_the_pure_crystal": 55}, "3 THz": {"by_the_defects": 1.9, "by_their_mass_alone": 0.13, "by_their_bonds_alone": 1.6, "in_the_pure_crystal": 140}, "4 THz": {"by_the_defects": 5.1, "by_their_mass_alone": 0.37, "by_their_bonds_alone": 4.4, "in_the_pure_crystal": 300}, "6 THz": {"by_the_defects": 17, "by_their_mass_alone": 1.2, "by_their_bonds_alone": 50, "in_the_pure_crystal": 330}, "8 THz": {"by_the_defects": 54, "by_their_mass_alone": 1.5, "by_their_bonds_alone": 47, "in_the_pure_crystal": 370}, "12 THz": {"by_the_defects": 96, "by_their_mass_alone": 15, "by_their_bonds_alone": 97, "in_the_pure_crystal": 540}}}, "lowest_resonance": {"frequency_THz": 11}, "the_guest's_neighbours": [{"to": "6 Mg", "distance_Å": 2.2, "stretching_constant_eV_per_Å2": -0.4}], "O's_neighbours_in_the_pure_crystal": [{"to": "6 Mg", "distance_Å": 2.1, "stretching_constant_eV_per_Å2": 1.4}], "principal_stiffnesses_against_moving_that_atom_alone_eV_per_Å2": {"H": [3.6, 3.6, 3.6], "O in the pure crystal": [12.7, 12.7, 12.7]}}, "HSE06": {"mean_conductivity_at_300_K_without_free_carriers_W_per_m_K": {"pure": 51.2, "1e17 per cm³": 51.2, "1e18 per cm³": 51.2, "1e19 per cm³": 50.6, "1e20 per cm³": 46.0, "1e21 per cm³": 29.1}, "defects_per_cm3_that_lower_it_by": {"a tenth": 9.7e+19, "half": "over 1e21"}, "with_1e20_defects_per_cm3": {"fall_at_300_K_percent": 10, "added_thermal_resistivity_at_300_K_m_K_per_kW": 2.2, "conductivity_at_300_K_with_part_of_the_scattering_W_per_m_K": {"the change of mass alone": 50.5, "the change of the bonds alone": 45.7}, "other_conductivities_W_per_m_K": {"at 200 K": {"pure": 83.3, "with_defects": 71.1}, "at 400 K": {"pure": 36.7, "with_defects": 33.9}, "at 600 K": {"pure": 22.6, "with_defects": 21.6}, "with boundaries that limit free paths to 20 nm, at 300 K": {"pure": 19.8, "with_defects": 18.2}, "with boundaries that limit free paths to 100 nm, at 300 K": {"pure": 33.2, "with_defects": 29.6}, "with boundaries that limit free paths to 1000 nm, at 300 K": {"pure": 44.8, "with_defects": 39.8}}, "below_which_half_of_the_heat_is_carried_by_relaxation_times_at_300_K": {"frequency_THz": {"pure": 6.8}, "free_path_nm": {"pure": 34}}, "mean_scattering_rates_of_phonons_at_300_K_per_ns": {"2 THz": {"by_the_defects": 0.38, "by_their_mass_alone": 0.03, "by_their_bonds_alone": 0.34, "in_the_pure_crystal": 53}, "3 THz": {"by_the_defects": 1.9, "by_their_mass_alone": 0.14, "by_their_bonds_alone": 1.7, "in_the_pure_crystal": 130}, "4 THz": {"by_the_defects": 5.3, "by_their_mass_alone": 0.37, "by_their_bonds_alone": 4.6, "in_the_pure_crystal": 290}, "6 THz": {"by_the_defects": 18, "by_their_mass_alone": 1.2, "by_their_bonds_alone": 55, "in_the_pure_crystal": 330}, "8 THz": {"by_the_defects": 55, "by_their_mass_alone": 1.5, "by_their_bonds_alone": 47, "in_the_pure_crystal": 370}, "12 THz": {"by_the_defects": 97, "by_their_mass_alone": 16, "by_their_bonds_alone": 98, "in_the_pure_crystal": 540}}}, "lowest_resonance": {"frequency_THz": 11}, "the_guest's_neighbours": [{"to": "6 Mg", "distance_Å": 2.19, "stretching_constant_eV_per_Å2": -0.4}], "O's_neighbours_in_the_pure_crystal": [{"to": "6 Mg", "distance_Å": 2.1, "stretching_constant_eV_per_Å2": 1.3}], "principal_stiffnesses_against_moving_that_atom_alone_eV_per_Å2": {"H": [3.6, 3.6, 3.6], "O in the pure crystal": [12.8, 12.8, 12.8]}}, "PBEsol": {"mean_conductivity_at_300_K_without_free_carriers_W_per_m_K": {"pure": 50.5, "1e17 per cm³": 50.5, "1e18 per cm³": 50.5, "1e19 per cm³": 49.9, "1e20 per cm³": 45.0, "1e21 per cm³": 28.0}, "defects_per_cm3_that_lower_it_by": {"a tenth": 9e+19, "half": "over 1e21"}, "with_1e20_defects_per_cm3": {"fall_at_300_K_percent": 11, "added_thermal_resistivity_at_300_K_m_K_per_kW": 2.4, "conductivity_at_300_K_with_part_of_the_scattering_W_per_m_K": {"the change of mass alone": 49.8, "the change of the bonds alone": 44.8}, "other_conductivities_W_per_m_K": {"at 200 K": {"pure": 81.1, "with_defects": 68.6}, "at 400 K": {"pure": 36.2, "with_defects": 33.3}, "at 600 K": {"pure": 22.3, "with_defects": 21.2}, "with boundaries that limit free paths to 20 nm, at 300 K": {"pure": 20.0, "with_defects": 18.4}, "with boundaries that limit free paths to 100 nm, at 300 K": {"pure": 33.5, "with_defects": 29.8}, "with boundaries that limit free paths to 1000 nm, at 300 K": {"pure": 44.8, "with_defects": 39.5}}, "below_which_half_of_the_heat_is_carried_by_relaxation_times_at_300_K": {"frequency_THz": {"pure": 6.9}, "free_path_nm": {"pure": 30}}, "mean_scattering_rates_of_phonons_at_300_K_per_ns": {"2 THz": {"by_the_defects": 0.42, "by_their_mass_alone": 0.032, "by_their_bonds_alone": 0.37, "in_the_pure_crystal": 55}, "3 THz": {"by_the_defects": 2.1, "by_their_mass_alone": 0.15, "by_their_bonds_alone": 1.8, "in_the_pure_crystal": 150}, "4 THz": {"by_the_defects": 5.4, "by_their_mass_alone": 0.4, "by_their_bonds_alone": 4.8, "in_the_pure_crystal": 290}, "6 THz": {"by_the_defects": 18, "by_their_mass_alone": 1.4, "by_their_bonds_alone": 69, "in_the_pure_crystal": 310}, "8 THz": {"by_the_defects": 57, "by_their_mass_alone": 1.6, "by_their_bonds_alone": 49, "in_the_pure_crystal": 350}, "12 THz": {"by_the_defects": 100, "by_their_mass_alone": 17, "by_their_bonds_alone": 100, "in_the_pure_crystal": 550}}}, "lowest_resonance": {"frequency_THz": 11}, "the_guest's_neighbours": [{"to": "6 Mg", "distance_Å": 2.19, "stretching_constant_eV_per_Å2": -0.2}], "O's_neighbours_in_the_pure_crystal": [{"to": "6 Mg", "distance_Å": 2.1, "stretching_constant_eV_per_Å2": 1.3}], "principal_stiffnesses_against_moving_that_atom_alone_eV_per_Å2": {"H": [3.3, 3.3, 3.3], "O in the pure crystal": [11.9, 11.9, 11.9]}}}, "agreement": "At 300 K, 1e20 of these defects per cm³ lower the mean conductivity by 10% in r²SCAN, 10% in HSE06 and 11% in PBEsol. So the methods agree closely on the added resistivity, whose largest value is 1.08 times the smallest. Beside that of the O that it replaces, the guest's mean stiffness is 71% lower in r²SCAN, 72% lower in HSE06 and 72% lower in PBEsol. In every method the change of the bonds alone scatters more than that of mass. The lowest resonance is at 11 THz in r²SCAN, 11 THz in HSE06 and 11 THz in PBEsol.", "structure": {"host": {"cell_in_Å": {"r²SCAN": {"a": 4.193}, "HSE06": {"a": 4.197}, "PBEsol": {"a": 4.208}}, "sites_in_r²SCAN": [["Mg", "4a", 0.0, 0.0, 0.0], ["O", "4b", 0.5, 0.5, 0.5]], "starting_structure": "a measured one from the Crystallography Open Database"}, "the_guest's_place_in_r²SCAN_as_fractions_of_the_cell": [0.5, 0.5, 0.5], "nearby_atoms_in_r²SCAN_in_Å_from_the_guest_with_x_along_a_and_y_in_the_plane_of_a_and_b": [["H", 0.0, 0.0, 0.0], ["Mg", 0.0, 0.0, -2.2], ["Mg", 0.0, -2.2, 0.0], ["Mg", 2.2, 0.0, 0.0], ["Mg", 0.0, 0.0, 2.2], ["Mg", -2.2, 0.0, 0.0], ["Mg", 0.0, 2.2, 0.0], ["O", 2.07, 2.07, 0.0], ["O", -2.07, -2.07, 0.0], ["O", -2.07, 0.0, -2.07], ["O", 0.0, 2.07, -2.07], ["O", 2.07, 0.0, 2.07], ["O", 0.0, -2.07, 2.07], ["O", 2.07, -2.07, 0.0], ["O", 0.0, -2.07, -2.07], ["O", 2.07, 0.0, -2.07], ["O", -2.07, 2.07, 0.0], ["O", -2.07, 0.0, 2.07], ["O", 0.0, 2.07, 2.07]]}, "notes": {"on all the methods": ["These values are for this defect alone, spread at random, with no clusters or precipitates. The higher concentrations may be far more than the crystal can dissolve.", "A charged defect comes with free carriers or with other defects that balance its charge, and their own scattering is left out, as is any heat that carriers conduct. For a shallow dopant, the free carriers can scatter more than the dopant does.", "The charge's pull on the ions is included only within the supercell. In 16 tests in r²SCAN, carrying it on to 11 Å by Coulomb's law typically raised the added resistivity by about 10% (from −4 to +21%), so it's probably a little low here, unless other charges screen that pull. The rates at the lowest frequencies typically rose by half, and at most nearly threefold, while some others fell. In 56 more tests it moved the lowest resonance by over 10% in about a tenth, and at most by a factor of two.", "Spin–orbit coupling is left out.", "In r²SCAN, the added resistivity at 1e20 per cm³ changes by 0.73% without the finest mesh of wavevectors, by relaxation times, and by 1.1% if the second neighbours' own force constants come from the strain alone.", "The pure crystal's own force constants and scattering rates were calculated once beforehand, in 138 core-hours, which the runs below leave out.", "VASP prints its BRMIX warning once in a charged cell's first, rough run, since that starts from neutral atoms' density. That one is harmless."]}, "run_times": ["r²SCAN relaxation in VASP, 2 runs (64 to 216 atoms): 288 to 558 s each on 32 vCPUs (AMD EPYC).", "r²SCAN relaxation in VASP (64 atoms): 63 s on 16 vCPUs (Intel Xeon).", "r²SCAN force constants in VASP (64 atoms): 588 s on 16 vCPUs (AMD EPYC).", "the change in the force constants, and the supercell's stability, 4 runs: 1 to 2 s each on 4 vCPUs (Intel Xeon).", "r²SCAN force constants in VASP (216 atoms): 2,119 s on 32 vCPUs (AMD EPYC).", "the T-matrix, and the Boltzmann equation in phono3py, 3 runs: 345 to 360 s each on 16 vCPUs (AMD EPYC).", "the scattering's phase shifts, for any resonances, 3 runs: 71 to 108 s each on 16 vCPUs (AMD EPYC).", "HSE06 relaxation in VASP (64 atoms): 198 s on 16 vCPUs (AMD EPYC).", "HSE06 force constants in VASP (64 atoms): 734 s on 16 vCPUs (AMD EPYC).", "PBEsol relaxation in VASP (64 atoms): 47 s on 16 vCPUs (AMD EPYC).", "PBEsol force constants in VASP (64 atoms): 174 s on 16 vCPUs (AMD EPYC)."]}